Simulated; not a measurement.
{"formula": "EuZrS3", "space_group": "Pnma", "property": "dielectric response", "method": {"name": "PBEsol+U (U = 8.8 eV on Eu) perturbation theory, at 0 K, in its magnetic order", "program": "dft", "known_error": "In our tests of PBEsol on magnetic insulators, nearly all with a U, the electronic permittivity was typically 17% above the measured one (17 crystals, whose mean errors ran from 5 to 40%), and the static one typically 15% off, mostly too high, and at worst by about 43% (19, many measured at room temperature)."}, "notes": ["The indices and the reflectance, at normal incidence, hold well below the gap and above the vibrations, and the polarisability is by Clausius and Mossotti's relation. A single permittivity is a mean over directions, and the single index and the reflectance follow from the mean electronic permittivity. The principal indices are listed lowest first, and the birefringence is their spread.", "Tensors have x along a and y in the plane of a and b, and a Born tensor is that of the atom at its site's listed position, with a row for each direction of the field. An element's sites are numbered in the structure's order.", "The listed frequencies are harmonic, at Γ and transverse, with each degenerate set given once. Stability away from Γ wasn't calculated.", "The remaining notes are on the crystal's structure and ground state.", "r²SCAN can make the volume of a compound of divalent Eu 5% too small.", "r²SCAN puts europium's filled 4f states too high, so the real gap may be much wider than r²SCAN's.", "r²SCAN can choose the wrong magnetic order, or give one to a crystal that really has none."], "caution": "Some of these results are doubtful; see the notes after them.", "structure": {"cell": {"a": 7.153, "b": 9.689, "c": 6.621}, "sites": [["Eu", "4c", 0.0924, 0.25, 0.4674], ["Zr", "4a", 0, 0, 0], ["S", "4c", 0.4733, 0.25, 0.6141], ["S", "8d", 0.192, 0.5571, 0.6837]], "relaxed_in": "r²SCAN", "starting_structure": "a calculated one from the Materials Project"}, "values": {"static_permittivity": 50.9, "electronic_permittivity": 10.2, "ionic_permittivity": 40.6, "refractive_index": 3.2, "principal_refractive_indices": [3.122, 3.211, 3.258], "birefringence": 0.136, "reflectance_below_the_gap": 0.274, "electronic_polarisability_Å3_per_formula_unit": 20.4, "static_permittivity_tensor": [[51.3, 0, 0], [0, 47.6, 0], [0, 0, 53.7]], "electronic_permittivity_tensor": [[10.6, 0, 0], [0, 10.3, 0], [0, 0, 9.75]], "born_charges_e": [{"site": "Eu", "mean": 2.45, "tensor": [[2.48, 0, 0.2], [0, 2.41, 0], [0.16, 0, 2.48]]}, {"site": "Zr", "mean": 7.36, "tensor": [[7.72, -0.08, -0.85], [-0.25, 7.51, -1.09], [1.19, 1.43, 6.85]]}, {"site": "S1", "mean": -3.3, "tensor": [[-1.8, 0, -0.4], [0, -5.91, 0], [-0.08, 0, -2.18]]}, {"site": "S2", "mean": -3.26, "tensor": [[-4.19, 0.1, 1.91], [0.15, -2.0, -0.01], [1.87, -0.07, -3.58]]}], "infrared_active_frequencies_cm-1": [50, 60, 64, 72, 81, 85, 116, 126, 131, 139, 156, 156, 168, 168, 181, 209, 219, 234, 237, 240, 261, 277, 280, 284, 297], "permittivity_that_each_adds": [3.48, 0.02, 0.01, 5.61, 6.17, 0.12, 6.81, 1.95, 6.61, 0.32, 0.06, 0.32, 0.47, 0.16, 3.21, 0.0, 0.56, 0.09, 0.0, 0.6, 0.16, 0.02, 1.28, 1.03, 1.58], "other_optical_frequencies_cm-1": [36, 62, 69, 70, 71, 80, 80, 81, 90, 126, 128, 138, 139, 151, 163, 164, 173, 193, 205, 221, 226, 229, 230, 233, 280, 295, 297, 303, 304, 382, 384, 407], "highest_polar_longitudinal_frequency_cm-1": 389}, "ground_state": {"method": "r²SCAN", "program": "dft", "energy_above_hull_meV_per_atom": 0, "magnetic_order": "antiferromagnetic", "kind_of_order_is_decided_in_this_method": false}, "notes_on_the_results": {"notes": ["In r²SCAN the gap is under 0.3 eV, so the crystal was relaxed again in PBEsol+U, with a U of 8.8 eV on Eu. These results are for that crystal, and the structure that is given is the one from which it began. The new cell is 1.5% smaller, and its gap on the k-mesh is 1.10 eV.", "The k-mesh may be coarse for the vibrations. It wasn't refined further, since a small error in their forces would change the static permittivity by under 4%.", "The least direct gap is only 1.10 eV in PBEsol+U, whose gaps are usually too narrow, so the electronic permittivity and the figures that grow with it may be too large. In our tests r²SCAN's ε∞ was 7% above measurement in GaAs, but 29% in Cu₂O, whose band edge has d states.", "Of the 40.6 that the ions add to the mean permittivity, 6.81 comes from the vibration at 116 cm⁻¹ (kinetic energy 60% S, 25% Eu and 15% Zr), 6.61 from that at 131 cm⁻¹ (66% S, 24% Zr and 10% Eu) and 6.17 from that at 81 cm⁻¹ (66% Zr and 26% Eu). The lowest vibration that adds 0.1 or more is at 50 cm⁻¹ (81% Zr and 12% Eu), and adds 3.48. The polar vibrations' mean frequency, weighted by what each adds and taken over inverse squares, is 93 cm⁻¹.", "The lowest optical vibration's kinetic energy is 45% Zr, 36% Eu and 19% S, and the highest one's 100% S.", "With so narrow a gap the electronic permittivity can be far off.", "The structure's symmetry forbids piezoelectricity.", "The remaining notes are on the crystal's structure and ground state.", "The magnetic order is undecided, since the lowest states are too close to rank with confidence."]}, "run_times": {"this_property": ["PBEsol+U single point (20 atoms, 24 k-points, spin-polarised): 36 s on 4 vCPUs (Intel Xeon).", "PBEsol+U single point (20 atoms, 96 k-points, spin-polarised): 12 s on 16 vCPUs (AMD EPYC).", "PBEsol+U relaxation (20 atoms, 24 k-points, spin-polarised, 5 steps): 44 s on 16 vCPUs (Intel Xeon).", "PBEsol+U single point with band energies, 4 runs (20 atoms, 96 k-points, spin-polarised): from 12 s (bands at 7 k-points) to 59 s (bands at 57 k-points) on 16 vCPUs, summing to 2.4 min.", "PBEsol+U DFPT Γ-point phonons, permittivity and Born charges with their ground state (20 atoms, 72 k-points, 144-point k-mesh for the density and further k-points of its own for the field's response, spin-polarised): 21 min on 16 vCPUs (Intel Xeon).", "Together these used 6.6 vCPU-hours."]}}